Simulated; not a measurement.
{"formula": "In2GaAlS4", "space_group": "I-4", "property": "refractive index and optical absorption", "method": {"name": "r²SCAN+rVV10 by independent particles, moved to HSE06's gap, without excitons, local fields, phonons or spin–orbit coupling", "program": "dft", "known_error": "In our tests on 54 crystals with direct gaps over 1.2 eV, it missed the refractive index measured below the gap by 3% on average, while Abbe numbers were about a quarter too high, and absorption near the edge was often only half the measured."}, "notes": ["The onsets share the error of HSE06's gap. In our tests on 150 semiconductors to which it gave 1 to 4 eV, HSE06 missed the measured gap by 0.3 eV on average, and was up to about 1 eV too narrow in ionic ones.", "Coordinates of k are in the reciprocal axes of the conventional cell.", "The remaining notes are on the crystal's structure and ground state.", "The gap in r²SCAN+rVV10 is typically 20 to 30% too narrow, by our tests."], "caution": "Some of these results are doubtful; see the notes after them.", "structure": {"cell": {"a": 6.903, "c": 8.085}, "sites": [["In", "2a", 0, 0, 0], ["In", "2c", 0, 0.5, 0.25], ["Ga", "2b", 0, 0, 0.5], ["Al", "2d", 0, 0.5, 0.75], ["S", "8g", 0.156, 0.2509, 0.6274]], "relaxed_in": "r²SCAN+rVV10", "starting_structure": "a calculated one from the Alexandria database"}, "values": {"refractive_index_at_long_wavelengths": 2.72, "electronic_permittivity": 7.41, "refractive_index_at_589_nm": 3.08, "refractive_index_at_589_nm_by_polarisation": {"across c": 3.16, "along c": 2.9}, "birefringence_at_long_wavelengths": 0.233, "birefringence_at_589_nm": 0.264, "abbe_number": null, "onset_of_direct_absorption_at_1_per_μm_eV": 2.38, "onset_above_band_gap_eV": 0.4, "onset_of_direct_absorption_at_10_per_μm_eV": 2.62, "direct_absorption_at_589_nm_per_μm": 0, "efficiency_of_an_ideal_solar_cell_0.5_μm_thick_by_direct_absorption_percent": 11.6}, "ground_state": {"method": "r²SCAN+rVV10", "program": "dft", "energy_above_hull_meV_per_atom": 147, "magnetic_order": "none"}, "notes_on_the_results": {"notes": ["Every transition is moved up by 0.37 eV, which makes the least direct gap 2.38 eV, as in HSE06. The band gap in HSE06 is 1.99 eV, and without phonons nothing is absorbed between the two.", "The transition across r²SCAN+rVV10's least direct gap, at a point near k = (0.67, 0, 0), is allowed: its Kane energy 2|p|²/m is 1.43 eV, as a mean over polarisations (1.8 across c and 0.69 along c).", "The polarisations' onsets lie close together: their spread, from where one reaches 1 per μm to where all do, is 0.03 eV.", "Up to 9 eV, the mean ε₂, smoothed by 0.1 eV, has peaks of 7.4 at 3.8 eV and 12 at 4.7 eV.", "The mean index rises by 0.5258 from 656 to 486 nm, for an Abbe number of 4.0, which doesn't count, since the crystal absorbs at or near those wavelengths.", "Sunlight (AM1.5G) offers 14.9 mA/cm² above the band gap of 1.99 eV, of which a film 500 nm thick on a mirror, with no reflection at its front, absorbs 7.6 by direct transitions. With only the radiative loss of a perfect absorber with that gap, a film's efficiency would be 11.6%. With so indirect a gap a real film also absorbs with a phonon's help, as silicon does, and could be far more efficient.", "Spin–orbit coupling, which is left out, narrows the band gap by 0.09 eV, and may move the onsets by as much."]}, "run_times": {"this_property": ["HSE06 single point with band energies (8 atoms, 4×4×4 k-mesh, bands at 4 k-points): 19 s on 16 vCPUs (AMD EPYC).", "r²SCAN+rVV10 single point with independent-particle optics (8 atoms, 96 k-points, 48-point k-mesh for the optics, 69 bands, k·p interpolation between the k-points): 24 s on 4 vCPUs (AMD EPYC).", "r²SCAN+rVV10 single point with independent-particle optics (8 atoms, 96 k-points, 1 k-point for the optics, 15 empty bands): 15 s on 4 vCPUs (AMD EPYC).", "Together these used 7.7 vCPU-minutes."]}}